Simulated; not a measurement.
{"title": "A matched pair for the selective deposition of HfO₂: HfCl₄, with SiMe₂(nBu)(NMe₂) as the inhibitor, on Ru(0001) and on HfO₂", "precursor": "HfCl₄ [hafnium tetrachloride]", "inhibitor": "SiMe₂(nBu)(NMe₂) [butyl(dimethylamino)dimethylsilane]", "co-reactant": "H₂O [water]", "series": ["Selective deposition: HfCl₄ [hafnium tetrachloride], after each inhibitor, on two surfaces. The first is bare Ru(0001), and the second is amorphous HfO₂ with 6.7 OH per nm²"], "method": "Plane-wave PAW DFT, on periodic slabs. Learned potentials quenched any glass and proposed the poses and paths, and r²SCAN+rVV10 refined the lowest, so it gives the structures, bond lengths and charges. The other functionals' energies are single points on those structures, with hybrids only where the slab has a gap. A lower pose or path may exist, and only a few sorts of first reaction were searched. On a layer those were up to three sorts at what is left of the surface, and one attack on the inhibitor.", "known_errors": "Such calculations failed our test of whether they predict a measured selectivity. A kinetic rule, which we fixed beforehand, turned their energies into a call of growth on one surface, on the other, or with no selectivity. It was right for 22 of 50 published cases (44%), where always saying “no selectivity” is right for 25. Of the 25 selective cases it got 6 and had 3 backwards, and it called 9 of the other 25 selective. Where all the functionals agreed it was right for 19 of 38. On 24 further cases it got 11, as does that same guess. This tests the slabs, the energies and that rule together, and says nothing of any one energy's accuracy. The simpler comparisons of rates that are given here weren't tested themselves, and neither they nor the methods' agreement should be read as a forecast of whether or where a film grows. Each surface is one small, ideal patch, which is taken to stay as it is. A rate is that of the most reactive site that was found, however scarce, so a face with few such sites can seem as reactive as one with many. Steps, grain boundaries, dirt, later reactions, the precursor's decomposition in the gas and the growth of nuclei are left out, so a ratio of first steps' rates isn't a film's selectivity. This method's transition states missed our check against measurements: r²SCAN+rVV10 put 18 of 19, mostly of small molecules on silicon and metals, lower against the gas than experiments do, and was off by 0.38 eV on average (76% of their mean size, or 3.7 decades in a rate at 250 °C), and rev-vdW-DF2 by 0.30 eV (59%). A second check judged r²SCAN+rVV10's mean errors by pass marks that we fixed beforehand. Its measurements are mostly of small molecules, and its desorptions mostly of weakly bound ones, near 200 K. The 55 free-energy barriers to desorption from metals were 22% off, mostly too high, which passes, but is no better than guessing one value for all (rev-vdW-DF2 was 30% off, mostly too low, and misses). Without Au and Ag r²SCAN+rVV10's error is 32%, which would miss. The 31 on bare oxides and graphite were 18% off, which passes (rev-vdW-DF2 was 29% off, and misses). The 20 prefactors of desorption were 1.5 decades off, mostly too high, which only just passes, but is no better than guessing one value for all. The 16 free-energy barriers to a first reaction on metals were 26% off, mostly too low, which misses (rev-vdW-DF2 was 26% off, mostly too low, and misses). The 14 free-energy barriers to a layer's decomposition on metals were 51% off, mostly too high, which misses, and is no better than guessing one value for all (rev-vdW-DF2 was 50% off, and misses). The worst was four times too high, in a perfect layer that left its fragments no free site, and 3 more layers gave no value. The 10 chances that a precursor reacts at a collision were 4.2 decades off, too high in 8, which misses, and is no better than guessing one value for all (rev-vdW-DF2 was 4.0 decades off, too high in 8, and misses). About half of those references are our estimates from the dose that saturates a face, whereas the calculation is for its best site. The 12 chances that H₂ or CH₄ reacts at a collision with a metal were 1.6 decades off, too high in 12, which passes (rev-vdW-DF2 was 1.0 decades off, too high in 10, and passes). The 43 full layers' densities were 27% off, which misses. On metals the outcome was right for 42 of 43 molecules that react on heating, and 18 of 27 that leave whole, which misses. Another 5 of its slowest cases hadn't ended. No rate was checked for a precursor of Mo, Ru or Hf, on a native oxide, or for any precursor on a layer.", "definitions": "Energies are electronic ones, in eV, with no zero-point term. A binding energy, a top and a reaction energy count from the surface and the molecule apart, and are negative where they lie lower. A reaction's top is its highest saddle, or what stands in for one, and its products may lie higher still. Its barrier is that top above the whole molecule's bound state, as it's given. No barrier was searched between that state and the gas or a path's start, so the desorption barrier is taken as the binding's size. A reaction's values are those of the site where its path was followed, and its product may lie lower at another. A table of the fastest reaction's rates takes each method's own fastest at each temperature. But on a layer each reaction's way in from the gas was followed too, and gives the top where it's the harder step. A layer's loss counts from the intact layer, with any co-reactant apart. It's that of one of the better-held molecules, so a weaker one may go sooner, and the last ones later. A method that has no value for it is given r²SCAN+rVV10's in the fates. Those and the uptakes are a freshly dosed layer's, before any co-reactant. A star marks what is bound to the surface, and ·H a molecule or ligand that has taken up a hydrogen.", "rates": {"about": "Rates are by transition-state theory, from each named method's energies on r²SCAN+rVV10's structures, with a value for each temperature. The spread is the range of the methods' logarithms. rev-vdW-DF2 and optB88-vdW are close kin, so their agreement shows little. Gases are ideal, with their translation, rigid rotation, symmetry number and spin. Calculated vibrations are r²SCAN+rVV10's harmonic ones, of the whole molecule and of the surface's light atoms that it engages. A small imaginary one counts as real, and any under 50 cm⁻¹ is raised to that. Vibrations from the clean face are r²SCAN+rVV10's harmonic ones for the same sort of state without the inhibitor, so they leave out any entropy that crowding takes. Estimated vibrations come from a rule of ours, which turns a gas's rigid motions into soft vibrations and is fitted to calculated ones, so their prefactors are only typical ones. On 919 calculated states, most of them outside that fit, it misses the free energy's thermal part by 12% on average (about 13-fold in a rate at 280 °C), and by far more with bulky ligands, so it's shifted to match a like calculated state where there is one. Every site is taken to cover 0.2 nm², to match the calculated one, to ignore its neighbours and to trap each molecule that strikes it while it's empty. Desorption follows from that by detailed balance. “At once” marks a constant over kT/h, about 10¹³ s⁻¹, where this theory fails and no spread is given. A reaction's rate is how fast an unreacted site is converted for good, if that were its only reaction. A product can fall back until its by-product leaves, or until a further step uses it up, which is assumed to take a second. Only the time that a site spends unreacted is counted, so a rate can exceed that step's. A layer's group that leaves as a molecule counts as lost only once it's in the gas. An H atom that splits off an arriving molecule on a metal is assumed not to return. The rate includes the wait for a molecule, so it can't exceed the collisions, and methods that all reach that limit may still differ on the barrier. Tunnelling, other conformers and a weakly bound molecule's free gliding are left out, so the spread isn't the whole error. These are single steps on an ideal face, and not rates of growth.", "celsius": [150, 250, 350], "pressures_Pa": {"precursor": 10, "inhibitor": 100, "co-reactant": 100}}, "surfaces": {"Ru(0001)": {"is": "bare Ru(0001)", "work_function_eV": {"r²SCAN+rVV10": 5.15}}, "HfO₂": {"is": "amorphous HfO₂ with 6.7 OH per nm²", "note": "This is one patch of 1.2 nm² of one glass, whose sites differ from each other and from other patches'.", "slab's_band_edges_from_the_vacuum_eV": {"r²SCAN+rVV10": {"highest_filled": -5.69, "lowest_empty": -1.4}, "HSE06-D3(BJ)": {"highest_filled": -6.39, "lowest_empty": -1.07}}}}, "precursor_on_the_clean_surfaces": {"Ru(0001)": {"cell": "1.01 nm², 64 atoms before the gas, 3×3 k-points and 510 eV", "whole_molecule": {"held_by": "4 bonds between its Hf and the face's Ru and 3 bonds between its Cl and the face's Ru", "shortest_distances_Å": {"its Hf to the face's Ru": 2.54, "its Cl to the face's Ru": 2.45}, "its_most_stretched_bond": "Hf–Cl, by 10%", "bader_charge_of_the_bound_molecule_e": -0.32, "binding_energy_eV": {"r²SCAN+rVV10": -2.91, "rev-vdW-DF2": -2.4, "optB88-vdW": -2.38, "spread": "0.53 eV (18%)"}, "vibrations": "calculated", "desorption": {"log10_prefactor_per_second_at_250_C": 17.1, "log10_rate_constant_per_second": {"r²SCAN+rVV10": [-16.3, -9.9, -5.6], "rev-vdW-DF2": [-10.2, -5.0, -1.4], "optB88-vdW": [-9.9, -4.7, -1.2], "spread": [6.4, 5.2, 4.4]}}}, "fastest_reaction_by_r²SCAN+rVV10_at_250_C": {"equation": "HfCl₄ → HfCl₃* + Cl*", "doubts": ["Some of these results are doubtful; see the notes after them."], "sort": "scission of its Hf–Cl bond", "lengths_at_its_top_Å": {"Hf–Cl, parting": 4.21}, "bader_charge_of_the_gas's_atoms_at_its_end_e": -0.28, "reaction_energy_eV": {"r²SCAN+rVV10": -2.92, "rev-vdW-DF2": -2.41, "optB88-vdW": -2.32, "spread": "0.60 eV (21%)"}, "vibrations": "calculated", "log10_prefactor_per_second_at_250_C": 12.7, "notes_on_the_results": {"doubts": ["By r²SCAN+rVV10 at 250 °C its product mostly falls back, so its rate rests on the assumed further step, and would be higher if that is quicker, as when its parts move apart on the metal or one of them desorbs.", "Its saddle is very loose, or another motion's."]}}}, "HfO₂": {"cell": "1.19 nm², 105 atoms before the gas, 1×1 k-points and 540 eV", "whole_molecule": {"held_by": "2 bonds between its Hf and the face's O, 1 bond between its Cl and the face's Hf and 2 hydrogen bonds between its Cl and the face's H", "shortest_distances_Å": {"its Hf to the face's O": 2.13, "its Cl to the face's Hf": 2.75, "its Cl to the face's H": 2.24}, "its_most_stretched_bond": "Hf–Cl, by 9%", "bader_charge_of_the_bound_molecule_e": -0.12, "binding_energy_eV": {"r²SCAN+rVV10": -2.85, "rev-vdW-DF2": -2.36, "optB88-vdW": -2.59, "HSE06-D3(BJ)": -3.03, "ωB97M-V": -3.01, "spread": "0.67 eV (24%)"}, "vibrations": "calculated", "desorption": {"log10_prefactor_per_second_at_250_C": 17.6, "log10_rate_constant_per_second": {"r²SCAN+rVV10": [-15.0, -8.7, -4.5], "rev-vdW-DF2": [-9.2, -4.1, -0.6], "optB88-vdW": [-11.9, -6.3, -2.5], "HSE06-D3(BJ)": [-17.2, -10.5, -6.0], "ωB97M-V": [-16.9, -10.3, -5.9], "spread": [8.0, 6.4, 5.4]}}}, "fastest_reaction_by_r²SCAN+rVV10_at_250_C": {"equation": "O–H* + HfCl₄ → O–HfCl₃* + HCl", "sort": "exchange of its Cl with the face's O–H", "lengths_at_its_top_Å": {"O–H, parting": 1.39, "H–Cl, forming": 1.43, "Hf–O, forming": 1.88}, "reaction_energy_with_the_by_product_in_the_gas_eV": {"r²SCAN+rVV10": -1.53, "rev-vdW-DF2": -1.23, "optB88-vdW": -1.38, "HSE06-D3(BJ)": -1.68, "ωB97M-V": -1.65, "spread": "0.45 eV (29%)"}, "desorption_barrier_of_the_by_product_eV": {"r²SCAN+rVV10": 0.39, "rev-vdW-DF2": 0.37, "optB88-vdW": 0.41, "HSE06-D3(BJ)": 0.42, "ωB97M-V": 0.34, "spread": "0.08 eV (21%)"}, "vibrations": "calculated", "log10_prefactor_per_second_at_250_C": 12.5}, "other_reactions": [{"equation": "HfCl₄ → HfCl₃* + Cl*", "r²SCAN+rVV10": {"reaction_energy_eV": -2.65}, "notes_on_the_results": {"doubts": ["At 250 °C its product mostly falls back."]}}]}}, "inhibitor_on_the_clean_surfaces": {"Ru(0001)": {"cell": "1.01 nm², 64 atoms before the gas, 3×3 k-points and 510 eV", "doubts": ["Some of these results are doubtful; see the notes after them."], "whole_molecule": {"held_by": "1 bond between its N and the face's Ru", "shortest_distances_Å": {"its N to the face's Ru": 2.33}, "its_most_stretched_bond": "Si–N, by 5%", "bader_charge_of_the_bound_molecule_e": -0.02, "binding_energy_eV": {"r²SCAN+rVV10": -1.82, "rev-vdW-DF2": -1.41, "optB88-vdW": -1.52, "spread": "0.41 eV (23%)"}, "vibrations": "calculated", "desorption": {"log10_prefactor_per_second_at_250_C": 20.2, "log10_rate_constant_per_second": {"r²SCAN+rVV10": [-1.5, 2.7, 5.5], "rev-vdW-DF2": [3.5, 6.7, 8.9], "optB88-vdW": [2.1, 5.6, 7.9], "spread": [5.0, 4.0, 3.4]}}}, "fastest_reaction_by_r²SCAN+rVV10_at_250_C": {"equation": "SiMe₂(nBu)(NMe₂) → C₈H₂₀NSi* + H*, by C–H scission", "doubts": ["Some of these results are doubtful; see the notes after them."], "sort": "scission of one of its C–H bonds", "lengths_at_its_top_Å": {"C–H, parting": 1.45}, "bader_charge_of_the_gas's_atoms_at_its_end_e": -0.64, "vibrations": "calculated", "log10_prefactor_per_second_at_250_C": 12.2, "notes_on_the_results": {"doubts": ["On its path the molecule comes near its periodic image, so the values include that contact.", "Its reaction energy is that of a lower form of the product, to which no way was calculated."]}}, "other_reactions": [{"equation": "SiMe₂(nBu)(NMe₂) → SiMe₂(nBu)* + NMe₂*", "doubts": ["Some of these results are doubtful; see the notes after them."], "notes_on_the_results": {"doubts": ["Another proposed path, which might be lower, came to nothing in DFT.", "On its path the molecule comes near its periodic image, so the values include that contact.", "Its reaction energy is that of a lower form of the product, to which no way was calculated."]}}], "notes_on_the_results": {"doubts": ["The bound molecule comes within 2.3 Å of its periodic image, so its energy includes that contact."]}}, "HfO₂": {"cell": "1.19 nm², 105 atoms before the gas, 1×1 k-points and 540 eV", "doubts": ["Some of these results are doubtful; see the notes after them."], "whole_molecule": {"held_by": "1 bond between its N and the face's Hf", "shortest_distances_Å": {"its N to the face's Hf": 2.69}, "its_most_stretched_bond": "Si–N, by 5%", "bader_charge_of_the_bound_molecule_e": 0.02, "binding_energy_eV": {"r²SCAN+rVV10": -1.42, "rev-vdW-DF2": -1.1, "optB88-vdW": -1.5, "HSE06-D3(BJ)": -1.59, "ωB97M-V": -1.61, "spread": "0.51 eV (36%)"}, "vibrations": "calculated", "desorption": {"log10_prefactor_per_second_at_250_C": 20.4, "log10_rate_constant_per_second": {"r²SCAN+rVV10": [5.1, 8.0, 10.0], "rev-vdW-DF2": [8.9, 11.1, 12.6], "optB88-vdW": [4.1, 7.2, 9.3], "HSE06-D3(BJ)": [3.1, 6.4, 8.6], "ωB97M-V": [2.8, 6.2, 8.4], "spread": [6.1, 4.9, 4.2]}}}, "fastest_reaction_by_r²SCAN+rVV10_at_250_C": {"equation": "O–H* + SiMe₂(nBu)(NMe₂) → O–SiMe₂(nBu)* + HNMe₂", "sort": "exchange of its NMe₂ with the face's O–H", "lengths_at_its_top_Å": {"O–H, parting": 1.95, "H–N, forming": 1.03, "Si–O, forming": 2.43}, "desorption_barrier_of_the_by_product_eV": {"r²SCAN+rVV10": 0.85, "rev-vdW-DF2": 0.83, "optB88-vdW": 0.97, "HSE06-D3(BJ)": 0.93, "ωB97M-V": 0.83, "spread": "0.14 eV (16%)"}, "vibrations": "calculated", "log10_prefactor_per_second_at_250_C": 11.9}, "other_reactions": [{"equation": "SiMe₂(nBu)(NMe₂) → SiMe₂(nBu)* + NMe₂*", "notes_on_the_results": {"doubts": ["At 250 °C its product mostly falls back.", "A path with a saddle 0.21 eV lower was passed over, for its poorer product or its other stages."]}}], "notes_on_the_results": {"doubts": ["The bound molecule comes within 2.4 Å of its periodic image, so its energy includes that contact."]}}}, "inhibitor_layers": {"Ru(0001)": {"form": "a layer of SiC₈H₂₀N from SiMe₂(nBu)(NMe₂), held by C–Ru and N–Ru bonds (SiMe₂(nBu)(NMe₂) → SiC₈H₂₀N* + ½ H₂)", "molecules_in_the_cell": 3, "molecules_per_nm2": 1.9, "height_Å": 7.3, "bonds_to_the_face": {"C–Ru": {"for_each_molecule": 2.7, "mean_Å": 2.29}, "N–Ru": {"for_each_molecule": 1.0, "mean_Å": 2.35}}, "share_of_the_face_hidden_from_above": 0.91, "widest_opening_from_above_Å": 1.8, "widest_opening_with_one_missing_Å": 4.4, "energy_of_adding_the_first_eV": {"r²SCAN+rVV10": -1.97, "rev-vdW-DF2": -1.59, "optB88-vdW": -1.58, "spread": "0.39 eV (20%)"}, "loss_by_heat": {"equation": "C₈H₂₀NSi* → CH₂* + C₇H₁₈NSi*", "doubts": ["Only the scission of one of each molecule's Si–C bonds was searched. Its other bonds may part far sooner.", "Some of these results are doubtful; see the notes after them."], "reaction_energy_eV": {"r²SCAN+rVV10": -0.33, "rev-vdW-DF2": -0.25, "optB88-vdW": -0.1, "spread": "0.23 eV (70%)"}, "vibrations": "calculated and estimated", "log10_rate_of_crossing_its_top_per_molecule_per_second": {"r²SCAN+rVV10": [9.7, 10.2, 10.6], "rev-vdW-DF2": [9.8, 10.3, 10.7], "optB88-vdW": [8.8, 9.6, 10.1], "spread": [1.0, 0.7, 0.6]}, "notes_on_the_results": {"doubts": ["By r²SCAN+rVV10 at 250 °C its product mostly falls back, so its rate of crossing is an upper limit on its decomposing by this path.", "In C₈H₂₀NSi* → CH₂* + C₇H₁₈NSi* nothing was followed to the gas. Its products lie where the path ended, which may be far above their lowest places. So the molecule may decompose nearly as fast as it crosses that top."]}}, "loss_by_H₂O": {"equation": "C₈H₂₀NSi* + H₂O → SiMe₂(nBu)(NMe₂) + OH*", "doubts": ["Some of these results are doubtful; see the notes after them."], "reaction_energy_with_the_by_product_in_the_gas_eV": {"r²SCAN+rVV10": 0.99, "rev-vdW-DF2": 0.85, "optB88-vdW": 0.94, "spread": "0.14 eV (14%)"}, "vibrations": "calculated", "log10_rate_per_molecule_per_second": {"r²SCAN+rVV10": [-2.8, -1.7, -0.9], "rev-vdW-DF2": [-4.3, -3.0, -2.1], "optB88-vdW": [-3.2, -2.1, -1.3], "spread": [1.5, 1.3, 1.2]}, "notes_on_the_results": {"doubts": ["The layer is crowded, in that its weakest molecule gains 0.8 eV less than a lone one in r²SCAN+rVV10. Any one molecule's loss can relieve that, so a fast loss may only thin the layer."]}}}, "HfO₂": {"form": "a layer of SiC₆H₁₅ from SiMe₂(nBu)(NMe₂), held by Si–O bonds, in place of some of the face's H (SiMe₂(nBu)(NMe₂) + H* → SiC₆H₁₅* + C₂H₇N)", "molecules_in_the_cell": 3, "molecules_per_nm2": 2.5, "height_Å": 4.6, "bonds_to_the_face": {"Si–O": {"for_each_molecule": 1.0, "mean_Å": 1.64}}, "share_of_the_face_hidden_from_above": 0.96, "widest_opening_from_above_Å": 1.1, "widest_opening_with_one_missing_Å": 4.2, "face's_protons_left_in_the_cell": {"O–H": 5}, "energy_of_adding_the_first_eV": {"r²SCAN+rVV10": -1.43, "rev-vdW-DF2": -1.23, "optB88-vdW": -1.47, "HSE06-D3(BJ)": -1.57, "ωB97M-V": -1.49, "spread": "0.34 eV (24%)"}, "loss_by_heat": {"equation": "C₆H₁₅OSi* + H* → C₆H₁₆OSi", "doubts": ["Some of these results are doubtful; see the notes after them."], "note": "In r²SCAN+rVV10 its top is crossed far faster than this, and the rate is set by the escape of what leaves.", "reaction_energy_with_the_by_product_adsorbed_eV": {"r²SCAN+rVV10": 0.27, "rev-vdW-DF2": 0.2, "optB88-vdW": 0.18, "HSE06-D3(BJ)": 0.29, "ωB97M-V": 0.25, "spread": "0.11 eV (41%)"}, "reaction_energy_with_the_by_product_in_the_gas_eV": {"r²SCAN+rVV10": 1.75, "rev-vdW-DF2": 1.39, "optB88-vdW": 1.76, "HSE06-D3(BJ)": 1.87, "ωB97M-V": 1.87, "spread": "0.48 eV (27%)"}, "vibrations": "calculated", "log10_rate_per_molecule_per_second": {"r²SCAN+rVV10": [0.9, 4.7, 7.3], "rev-vdW-DF2": [5.1, 8.1, 10.1], "optB88-vdW": [0.8, 4.6, 7.2], "HSE06-D3(BJ)": [-0.5, 3.6, 6.3], "ωB97M-V": [-0.5, 3.6, 6.3], "spread": [5.6, 4.5, 3.8]}, "notes_on_the_results": {"doubts": ["On its path the molecule comes near its periodic image, so the values include that contact.", "The layer is crowded, in that its weakest molecule gains 0.5 eV less than a lone one in r²SCAN+rVV10. Any one molecule's loss can relieve that, so a fast loss may only thin the layer."]}}, "loss_by_H₂O": {"equation": "C₆H₁₅OSi* + H₂O → C₆H₁₆OSi + OH*", "doubts": ["Some of these results are doubtful; see the notes after them."], "note": "In r²SCAN+rVV10 its top is crossed far faster than this, and the rate is set by the escape of what leaves.", "reaction_energy_with_the_by_product_adsorbed_eV": {"r²SCAN+rVV10": -0.49, "rev-vdW-DF2": -0.43, "optB88-vdW": -0.47, "HSE06-D3(BJ)": -0.42, "ωB97M-V": -0.46, "spread": "0.07 eV (14%)"}, "reaction_energy_with_the_by_product_in_the_gas_eV": {"r²SCAN+rVV10": 0.69, "rev-vdW-DF2": 0.56, "optB88-vdW": 0.87, "HSE06-D3(BJ)": 0.86, "ωB97M-V": 0.87, "spread": "0.31 eV (45%)"}, "vibrations": "calculated", "log10_rate_per_molecule_per_second": {"r²SCAN+rVV10": [0.0, 2.6, 3.6], "rev-vdW-DF2": [2.6, 3.8, 4.3], "optB88-vdW": [-1.3, 0.8, 2.1], "HSE06-D3(BJ)": [-0.9, 1.0, 2.2], "ωB97M-V": [-1.8, 0.8, 2.1], "spread": [4.4, 3.0, 2.2]}, "notes_on_the_results": {"doubts": ["On its path the molecule comes near its periodic image, so the values include that contact.", "The layer is crowded, in that its weakest molecule gains 0.5 eV less than a lone one in r²SCAN+rVV10. Any one molecule's loss can relieve that, so a fast loss may only thin the layer."]}}}}, "precursor_on_a_full_layer": {"HfO₂": {"note": "These take the layer as given, though r²SCAN+rVV10 doesn't show it to stay at 150 or 250 or 350 °C.", "cell": "1.19 nm², with 168 atoms in the slab and its layer, 1×1 k-points and a cutoff of 540 eV", "whole_molecule": {"held_by": "no bond or hydrogen bond, going by distances", "shortest_distances_Å": {"its Cl to an inhibitor's H": 2.75}, "height_of_its_Hf_above_the_undisturbed_layer's_highest_heavy_atom_Å": 0.0, "bader_charge_of_the_bound_molecule_e": 0.01, "binding_energy_eV": {"r²SCAN+rVV10": -0.48, "rev-vdW-DF2": -0.46, "optB88-vdW": -0.7, "HSE06-D3(BJ)": -0.63, "ωB97M-V": -0.55, "spread": "0.24 eV (50%)"}, "vibrations": "estimated", "desorption": {"log10_prefactor_per_second_at_250_C": 16.5, "log10_rate_constant_per_second": {"r²SCAN+rVV10": [12.1, 13.0, "at once"], "rev-vdW-DF2": [12.3, "at once", "at once"], "optB88-vdW": [9.5, 10.9, 11.7], "HSE06-D3(BJ)": [10.2, 11.5, 12.2], "ωB97M-V": [11.2, 12.2, 12.9], "spread": [2.8, null, null]}}}, "other_reactions": [{"equation": "O–[C₆H₁₅Si]* + HfCl₄ → O–HfCl₃* + [C₆H₁₅Si]Cl, where the inhibitor's group is in square brackets", "r²SCAN+rVV10": {"reaction_energy_with_the_by_product_in_the_gas_eV": -0.19}}]}}, "precursor_on_a_layer_with_one_molecule_missing": {"Ru(0001)": {"note": "These take the layer as given, though r²SCAN+rVV10 doesn't show it to stay at 150 or 250 or 350 °C.", "cell": "1.57 nm², with 160 atoms in the slab and its layer, 2×2 k-points and a cutoff of 510 eV", "whole_molecule": {"held_by": "bonding of its Hf to the face's Ru and bonding of its Cl to the face's Ru", "shortest_distances_Å": {"its Cl to the face's Ru": 2.5, "its Hf to the face's Ru": 2.5}, "height_of_its_Hf_above_the_undisturbed_layer's_highest_heavy_atom_Å": -4.6, "bader_charge_of_the_bound_molecule_e": -0.54, "binding_energy_eV": {"r²SCAN+rVV10": -3.36, "rev-vdW-DF2": -2.83, "optB88-vdW": -2.92, "spread": "0.53 eV (16%)"}, "vibrations": "estimated", "desorption": {"log10_prefactor_per_second_at_250_C": 17.6, "log10_rate_constant_per_second": {"r²SCAN+rVV10": [-21.7, -14.2, -9.1], "rev-vdW-DF2": [-15.4, -9.1, -4.8], "optB88-vdW": [-16.5, -10.0, -5.5], "spread": [6.3, 5.1, 4.3]}}}, "reactions": "No further reaction was searched, since in the learned potential the precursor reacts freely with the face itself. The products of scission of its Hf–Cl bond didn't keep their bonds as DFT relaxed them."}, "HfO₂": {"note": "These take the layer as given, though r²SCAN+rVV10 doesn't show it to stay at 150 or 250 or 350 °C.", "cell": "1.19 nm², with 147 atoms in the slab and its layer, 1×1 k-points and a cutoff of 540 eV", "doubts": ["Some of these results are doubtful; see the notes after them."], "whole_molecule": {"held_by": "bonding of its Hf to the face's O, bonding of its Cl to the face's Hf and hydrogen bonding of its Cl to the face's H", "shortest_distances_Å": {"its Cl to the face's H": 2.41, "its Cl to the face's Hf": 2.73, "its Hf to the face's O": 2.09}, "height_of_its_Hf_above_the_undisturbed_layer's_highest_heavy_atom_Å": -0.7, "bader_charge_of_the_bound_molecule_e": -0.06, "binding_energy_eV": {"r²SCAN+rVV10": -1.65, "rev-vdW-DF2": -1.39, "optB88-vdW": -1.65, "HSE06-D3(BJ)": -1.74, "ωB97M-V": -1.8, "spread": "0.41 eV (25%)"}, "vibrations": "estimated", "desorption": {"log10_prefactor_per_second_at_250_C": 17.6, "log10_rate_constant_per_second": {"r²SCAN+rVV10": [-1.8, 1.9, 4.4], "rev-vdW-DF2": [1.3, 4.4, 6.5], "optB88-vdW": [-1.8, 2.0, 4.4], "HSE06-D3(BJ)": [-2.9, 1.1, 3.7], "ωB97M-V": [-3.5, 0.5, 3.2], "spread": [4.8, 3.9, 3.3]}}}, "fastest_reaction_by_r²SCAN+rVV10_at_250_C": {"equation": "O–H* + HfCl₄ → O–HfCl₃* + HCl", "doubts": ["Some of these results are doubtful; see the notes after them."], "sort": "exchange of its Cl with the face's O–H", "lengths_at_its_top_Å": {"O–H, parting": 1.72, "H–Cl, forming": 1.34, "Hf–O, forming": 1.92}, "reaction_energy_with_the_by_product_in_the_gas_eV": {"r²SCAN+rVV10": -0.47, "rev-vdW-DF2": -0.42, "optB88-vdW": -0.61, "HSE06-D3(BJ)": -0.66, "ωB97M-V": -0.57, "spread": "0.24 eV (51%)"}, "desorption_barrier_of_the_by_product_eV": {"r²SCAN+rVV10": 0.19, "rev-vdW-DF2": 0.09, "optB88-vdW": 0.17, "HSE06-D3(BJ)": 0.15, "ωB97M-V": 0.21, "spread": "0.12 eV (63%)"}, "vibrations": "calculated and from the clean face and estimated", "log10_prefactor_per_second_at_250_C": 13.1, "notes_on_the_results": {"doubts": ["Other bonds changed too, or an inhibitor was pushed up, and the energies include that."]}}, "other_reactions": [{"equation": "HfCl₄ → HfCl₃* + Cl*", "doubts": ["Some of these results are doubtful; see the notes after them."], "r²SCAN+rVV10": {"reaction_energy_eV": -1.24}, "notes_on_the_results": {"doubts": ["At 250 °C its product mostly falls back.", "Its saddle wasn't followed down to the reactants and the products.", "Other bonds changed too, or an inhibitor was pushed up, and the energies include that."]}}], "notes_on_the_results": {"doubts": ["Other bonds changed too, or an inhibitor was pushed up, and the energies include that."]}}}, "comparison": {"about": "These are calculated steps on ideal slabs, and no forecast of whether or where a film grows, even where the methods agree. A rule that we built on such steps called 22 of 50 published cases of selective deposition rightly (44%), where always saying “no selectivity” gets 25. What follows comes from the same states as the rates above. The precursor's uptake is how often an empty site gains it for at least a second. Where the bound molecule stays that long, every collision is assumed to count, less any that a calculated saddle before that state turns back. Otherwise it's the collisions times the chance of its likeliest reaction that leaves its central atom there. It has a range where a product can fall back or carry that atom off, or where the whole molecule, if it ignored its neighbours, would fill most sites but leaves within a second, as the further step that uses that state up takes a second or no time. Where r²SCAN+rVV10 has a by-product leave within that second, its calculated exit is the further step, and gives no range. By our own criterion the inhibitor stays where a lone molecule takes the layer's form within 100 s at 100 Pa, and then can't return to the gas within a second. A form that loses an H to a metal, or an acidic one to a bare metallic nitride's N or a metal's adsorbed O (whose hop to the metal is assumed), stays instead unless it's over 0.2 eV uphill in free energy, with that H adsorbed or gone as H₂ at 0.1 Pa, and always where we lack the H's energy. The layer is then taken to be complete, unless heat removes one of its molecules, or takes one over the top of a scission on a metal (other than a β hydrogen's), within a second, which may only thin it, and the precursor then has no rate. Nor has it where a form that wouldn't last crosses such a top, or loses one of two fragments other than H, sooner than it returns to the gas. Otherwise, where no form stays the surface is taken to be clean, though a few molecules may still break there, and where only another form does, whose layer wasn't calculated, the precursor has no rate. A layer is full by our own cut-off on what a further molecule gains, and a missing molecule's site is as it was before the inhibitor came. Further bonds, cross-links and reactions of a molecule's leftover ligands are left out, and only a few sorts of loss were searched. A form that has given off a by-product is assumed not to return, though on a hydroxylated oxide it might, by taking a neighbouring OH's proton.", "the_inhibitor's_fate": {"Ru(0001)": {"note": "These leave out a possible way of decomposing, which wasn't searched.", "r²SCAN+rVV10": ["thins or decomposes", "thins or decomposes", "thins or decomposes"], "rev-vdW-DF2": ["thins or decomposes", "thins or decomposes", "thins or decomposes"], "optB88-vdW": ["thins or decomposes", "thins or decomposes", "thins or decomposes"]}, "HfO₂": {"r²SCAN+rVV10": ["thins or decomposes", "thins or decomposes", "thins or decomposes"], "rev-vdW-DF2": ["reacts too slowly to stay", "reacts too slowly to stay", "reacts too slowly to stay"], "optB88-vdW": ["thins or decomposes", "thins or decomposes", "thins or decomposes"], "HSE06-D3(BJ)": ["reacts too slowly to stay", "thins or decomposes", "thins or decomposes"], "ωB97M-V": ["reacts too slowly to stay", "thins or decomposes", "thins or decomposes"]}}, "log10_of_the_precursor's_uptake_on_Ru(0001)_over_that_on_HfO₂": {"without the inhibitor": {"r²SCAN+rVV10": [0.0, 0.0, 0.0], "rev-vdW-DF2": [0.0, 0.0, 0.0], "optB88-vdW": [0.0, 0.0, 0.0], "spread": [0.0, 0.0, 0.0]}}, "at_250_C": {"the inhibitor": "By r²SCAN+rVV10, on Ru(0001) the inhibitor thins or decomposes, and on HfO₂ it thins or decomposes. On Ru(0001) heat breaks up a better-held molecule of the layer in very roughly 10^-10 s (C₈H₂₀NSi* → CH₂* + C₇H₁₈NSi*, -0.3 eV), though its fragments may rejoin. What that leaves can differ from the calculated gap. On Ru(0001) H₂O removes a better-held molecule of the layer in about 10^2 s (C₈H₂₀NSi* + H₂O → SiMe₂(nBu)(NMe₂) + OH*, +1.0 eV), which may only thin it, as it's crowded. What that leaves can differ from the calculated gap. On HfO₂ heat removes a better-held molecule of the layer in very roughly 10^-5 s (C₆H₁₅OSi* + H* → C₆H₁₆OSi, +1.7 eV), which may only thin it, as it's crowded. What that leaves can differ from the calculated gap. On HfO₂ H₂O removes a better-held molecule of the layer in very roughly 10^-3 s (C₆H₁₅OSi* + H₂O → C₆H₁₆OSi + OH*, +0.7 eV), which may only thin it, as it's crowded. What that leaves can differ from the calculated gap. By rev-vdW-DF2, on HfO₂ it reacts too slowly to stay.", "without the inhibitor": "By r²SCAN+rVV10, on Ru(0001) the precursor binds by 2.9 eV and stays, and is assumed to be taken up at every collision, which is an upper limit, as any barrier on its way in is left out. On HfO₂ the precursor binds by 2.8 eV and stays, and is assumed to be taken up at every collision, which is an upper limit, as any barrier on its way in is left out. Its calculated uptake is within tenfold on the two by all 3 methods. It's over 1 s⁻¹ on both by all 3 methods."}}}